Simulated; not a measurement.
{"material": "amorphous Ga₆₄In₃₆ oxide", "nominal_atomic_percent": {"Ga": 25.6, "In": 14.4, "O": 60.0}, "how_its_cells_were_made": "The learned potential PET-MAD-S 1.6 cooled 6 melts of about 100 atoms (starting temperature 3100 to 3500 K) at 67 to 77 K/ps, with its pressure corrected to DFT's, to 45% of their starting temperature, and then to 300 K in a few ps. VASP, in r²SCAN+rVV10 without spin, then relaxed each glass's atoms and volume at 0 K. Springs kept the hot anions from pairing. So fast a quench leaves more disorder than a real glass has, and the composition may really crystallise or unmix.", "cell": "Number 6 of 6. One cell's values scatter about the glass's.", "atoms_in_the_cell": {"Ga": 26, "In": 14, "O": 60}, "structure": {"method": "A learned potential's quench, last relaxed in r²SCAN+rVV10 by our DFT code.", "cubic_cell_side_angstrom": 10.702, "positions_angstrom": {"Ga": [[9.21, 1.68, 7.11], [0.51, 10.46, 5.19], [1.39, 3.75, 1.88], [8.83, 9.4, 6.03], [0.67, 0.89, 1.93], [2.47, 8.59, 2.61], [4.39, 3.45, 1.83], [5.81, 5.87, 4.96], [5.87, 6.33, 9.75], [10.39, 8.99, 1.71], [0.48, 5.48, 9.58], [2.85, 6.04, 0.46], [8.44, 0.47, 3.17], [8.73, 4.69, 5.9], [5.16, 10.54, 2.43], [2.79, 5.47, 4.28], [7.5, 1.58, 9.49], [6.42, 8.27, 7.18], [8.02, 4.3, 9.11], [8.89, 6.9, 8.3], [6.0, 9.41, 10.47], [7.19, 8.44, 3.64], [2.24, 3.36, 7.2], [4.97, 3.34, 9.13], [5.04, 6.85, 1.94], [1.68, 0.19, 7.72]], "In": [[5.95, 0.81, 6.99], [0.39, 2.64, 9.61], [3.25, 1.37, 4.3], [8.06, 3.6, 1.77], [2.14, 8.45, 9.31], [3.33, 1.02, 10.29], [3.63, 8.81, 5.62], [0.81, 6.96, 6.4], [9.38, 9.84, 9.4], [3.73, 5.94, 7.51], [0.37, 2.89, 4.44], [10.19, 6.32, 3.34], [8.05, 7.06, 1.0], [6.13, 2.9, 4.2]], "O": [[3.74, 9.84, 3.52], [9.01, 5.39, 1.94], [7.42, 10.49, 9.93], [4.43, 4.73, 4.62], [1.45, 9.87, 1.55], [10.64, 8.77, 5.86], [9.95, 5.95, 5.32], [8.33, 8.58, 7.82], [9.39, 10.47, 4.55], [9.65, 0.06, 1.8], [4.79, 10.54, 0.61], [0.59, 9.7, 8.69], [0.13, 0.87, 6.67], [2.12, 1.85, 8.44], [3.73, 5.32, 1.96], [7.52, 3.02, 10.6], [3.94, 6.23, 9.61], [6.37, 8.47, 1.32], [5.28, 9.59, 6.61], [4.15, 2.93, 0.04], [2.18, 5.39, 6.1], [5.56, 1.57, 8.88], [6.81, 10.23, 3.3], [1.43, 1.64, 0.41], [5.0, 1.83, 5.54], [2.84, 7.4, 4.25], [0.72, 7.8, 2.7], [9.75, 4.3, 9.94], [1.14, 0.86, 3.79], [5.4, 6.79, 6.54], [6.07, 3.93, 2.41], [5.88, 8.13, 9.07], [8.34, 5.35, 7.51], [7.99, 2.2, 3.34], [7.18, 4.65, 4.95], [2.79, 2.86, 2.63], [4.89, 1.59, 2.88], [7.48, 8.27, 5.47], [2.64, 7.78, 7.31], [3.53, 7.77, 1.31], [2.12, 2.72, 5.5], [2.34, 10.44, 5.95], [6.14, 4.7, 8.93], [1.17, 4.87, 3.46], [5.84, 7.15, 3.6], [8.79, 7.99, 2.83], [1.01, 4.21, 8.26], [10.68, 6.81, 8.31], [3.92, 3.88, 7.72], [7.98, 0.28, 6.78], [9.55, 8.4, 0.18], [3.17, 10.18, 8.91], [6.17, 5.97, 0.82], [7.93, 6.35, 9.75], [9.53, 1.26, 9.12], [1.59, 4.55, 0.28], [10.58, 2.74, 2.35], [9.54, 3.05, 5.8], [7.82, 2.7, 7.93], [1.4, 6.95, 10.43]]}}, "density": {"method": "The volume that VASP's r²SCAN+rVV10 gave after the learned potential's quench.", "known_error": "It was 4% from the measured density (root mean square) in 45 oxide glasses and dense films.", "g_per_cm3": 5.93}, "thermal_conductivity": {"method": "Calculated by the harmonic theory of Allen and Feldman, in r²SCAN+rVV10 without spin, by our plane-wave PAW DFT code. That relaxed the cell's atoms again at its volume, to 0.003 eV/Å, and found its force constants by perturbation theory, at 500 eV and Γ. They were interpolated to 4×4×4 wavevectors, with the long-ranged forces of the Born charges. A mode's diffusivity sums its couplings to the others by the heat flux, and we gave that sum's delta function a Gaussian's standard deviation of 1.1 meV, which is four spacings of the lower half of the modes. The modes have Bose–Einstein statistics, and the structure is frozen at every temperature. Anharmonicity, the long free paths of sound waves, any electrons' heat and a film's interfaces are left out.", "known_error": "It usually reads low, and it failed its check on films. For about 55 bulk oxide glasses at room temperature, it gave a median 0.8 of the measured value, and 0.65 to 1.1 for eight in ten. About a quarter of those were measured as diffusivities, which we multiplied by our own heat capacities. For 19 oxide and nitride films the median was 0.8 too, but that range was 0.5 to 1.6, and it predicted the changes between one laboratory's films no better than assuming none. In–Zn and In–Ga–Zn oxides read 0.45 to 0.75, and no oxide of Hf or Zr could be checked. Other temperatures are nearly unchecked, and the cold values can be much lower still, as Si₃N₄'s was at 100 K.", "at_300_k_w_per_m_k": 0.823, "along_x_y_and_z_at_300_k_w_per_m_k": [0.832, 0.882, 0.756], "by_temperature_w_per_m_k": {"100 K": 0.458, "150 K": 0.605, "200 K": 0.705, "250 K": 0.774, "300 K": 0.823, "400 K": 0.883, "500 K": 0.916, "600 K": 0.936}}, "dielectric_response": {"method": "Perturbation theory in r²SCAN+rVV10 by our DFT code, on a shifted 2×2×2 mesh, with the ions' part from the harmonic modes at Γ. One soft mode can dominate that part in a cell.", "known_error": "These weren't themselves checked against measurements. In 356 oxide cells both constants were a median 2% above those of a method in VASP, whose static constant erred by about 25% against measured oxides. That one was 1.6 to 1.8 times too high for five of nine films with much La or Zr, and only 0.4 to 0.6 of the four highest measured constants, those of Nb₂O₅, SrTa₂O₆, LaLuO₃ and a bismuth borate.", "electronic_dielectric_constant": 3.97, "static_dielectric_constant": 13.2, "mean_born_charges_e": {"Ga": 2.98, "In": 3.24, "O": -2.05}}, "run_times": ["r²SCAN+rVV10 relaxation, perturbation theory with a field and Allen–Feldman sums in our DFT code (100 atoms): 682 s on 16 vCPUs (AMD EPYC)."]}